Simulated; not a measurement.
{"formula": "Bi6MnTe10", "space_group": "R-3m", "property": "infrared spectrum", "method": {"name": "r²SCAN+rVV10, from the harmonic vibrations at Γ and the Born charges, with those charges from Berry phases, and with the electronic permittivity in PBEsol+U (U = 3.9 eV on Mn)", "program": "dft", "known_error": "In our tests of r²SCAN on 200 measured infrared and Raman lines of 41 crystals, half of the frequencies were within 1.6% and nine in ten within 7%, soft ones worst, but no intensity was compared with a measurement; none of those tests was on a magnet."}, "notes": ["By symmetry, the optical modes are 8A1g + 8Eg, seen in Raman spectra alone; and 8A2u + 8Eu, seen in infrared spectra alone.", "Only a few kinds of bond are examined in naming a mode's motion, so it may also stretch others.", "The lines are at their harmonic, transverse frequencies. Stability away from Γ wasn't calculated. Intensities are areas, averaged over directions and for a mole of the formula as it's written. A relative one has the largest as 100, and is null where symmetry forbids the line. Brackets give the direction of the field that is absorbed. Only the main shares of the kinetic energy are given.", "The remaining notes are on the crystal's structure and ground state.", "The ground state's band edges weren't searched for again with spin–orbit coupling, so its gap with that may be too wide. The ground state's two gaps alone don't show whether spin–orbit coupling has inverted the bands.", "Without spin–orbit coupling, the gap in r²SCAN+rVV10 of a compound of Pb, Bi or Po can be far wider than the real one, as it is in PbTe and Bi₂Te₃.", "With spin–orbit coupling a gap in r²SCAN+rVV10 is usually too narrow, unless the bands are inverted, so it needn't be nearer the real one than the gap without.", "r²SCAN+rVV10 can choose the wrong magnetic order, or give one to a crystal that really has none."], "caution": "Some of these results are doubtful; see the notes after them.", "structure": {"cell": {"a": 4.361, "c": 104.449}, "sites": [["Bi", "6c", 0, 0, 0.2368], ["Bi", "6c", 0, 0, 0.2984], ["Bi", "6c", 0, 0, 0.4692], ["Mn", "3a", 0, 0, 0], ["Te", "6c", 0, 0, 0.0513], ["Te", "6c", 0, 0, 0.1162], ["Te", "6c", 0, 0, 0.181], ["Te", "6c", 0, 0, 0.348], ["Te", "6c", 0, 0, 0.4133]], "relaxed_in": "r²SCAN+rVV10", "starting_structure": "a guess, made by putting other elements into another crystal's structure, and relaxing or resizing it with learned potentials"}, "values": {"infrared_active_lines": 16, "strongest_line_cm-1": 71, "its_intensity_km_per_mol": 3985, "total_intensity_km_per_mol": 7532, "highest_polar_longitudinal_frequency_cm-1": 156, "lines": [{"frequency_cm-1": 13, "symmetry": "Eu (⊥ c)", "relative_intensity": 0, "raman_active": false, "kinetic_energy": "Bi 52%, Te 44%"}, {"frequency_cm-1": 13, "symmetry": "Eg", "relative_intensity": null, "raman_active": true, "kinetic_energy": "Bi 59%, Te 41%"}, {"frequency_cm-1": 18, "symmetry": "A2u (∥ c)", "relative_intensity": 0, "raman_active": false, "kinetic_energy": "Te 50%, Bi 46%"}, {"frequency_cm-1": 19, "symmetry": "A1g", "relative_intensity": null, "raman_active": true, "kinetic_energy": "Bi 53%, Te 47%"}, {"frequency_cm-1": 27, "symmetry": "Eg", "relative_intensity": null, "raman_active": true, "kinetic_energy": "Bi 65%, Te 35%"}, {"frequency_cm-1": 37, "symmetry": "Eu (⊥ c)", "relative_intensity": 0, "raman_active": false, "kinetic_energy": "Bi 70%, Te 30%"}, {"frequency_cm-1": 38, "symmetry": "Eg", "relative_intensity": null, "raman_active": true, "kinetic_energy": "Bi 72%, Te 28%"}, {"frequency_cm-1": 44, "symmetry": "A1g", "relative_intensity": null, "raman_active": true, "kinetic_energy": "Bi 53%, Te 47%"}, {"frequency_cm-1": 54, "symmetry": "Eu (⊥ c)", "relative_intensity": 29, "raman_active": false, "kinetic_energy": "Te 56%, Bi 35%"}, {"frequency_cm-1": 57, "symmetry": "A2u (∥ c)", "relative_intensity": 0, "raman_active": false, "kinetic_energy": "Bi 53%, Te 47%"}, {"frequency_cm-1": 61, "symmetry": "A1g", "relative_intensity": null, "raman_active": true, "kinetic_energy": "Bi 54%, Te 46%"}, {"frequency_cm-1": 65, "symmetry": "Eg", "relative_intensity": null, "raman_active": true, "kinetic_energy": "Te 78%, Bi 22%", "motion": "stretches Bi–Te"}, {"frequency_cm-1": 71, "symmetry": "Eu (⊥ c)", "relative_intensity": 100, "raman_active": false, "kinetic_energy": "Te 60%, Bi 39%", "motion": "stretches Bi–Te"}, {"frequency_cm-1": 77, "symmetry": "Eg", "relative_intensity": null, "raman_active": true, "kinetic_energy": "Te 68%, Bi 32%", "motion": "stretches Bi–Te"}, {"frequency_cm-1": 87, "symmetry": "A2u (∥ c)", "relative_intensity": 3, "raman_active": false, "kinetic_energy": "Te 79%"}, {"frequency_cm-1": 95, "symmetry": "Eu (⊥ c)", "relative_intensity": 29, "raman_active": false, "kinetic_energy": "Te 58%, Mn 28%"}, {"frequency_cm-1": 103, "symmetry": "Eu (⊥ c)", "relative_intensity": 3, "raman_active": false, "kinetic_energy": "Te 94%"}, {"frequency_cm-1": 104, "symmetry": "Eg", "relative_intensity": null, "raman_active": true, "kinetic_energy": "Te 92%"}, {"frequency_cm-1": 108, "symmetry": "Eg", "relative_intensity": null, "raman_active": true, "kinetic_energy": "Te 83%, Bi 17%"}, {"frequency_cm-1": 108, "symmetry": "Eu (⊥ c)", "relative_intensity": 0, "raman_active": false, "kinetic_energy": "Te 71%, Bi 28%", "motion": "stretches Bi–Te"}, {"frequency_cm-1": 110, "symmetry": "Eg", "relative_intensity": null, "raman_active": true, "kinetic_energy": "Te 74%, Bi 26%", "motion": "stretches Bi–Te"}, {"frequency_cm-1": 114, "symmetry": "A2u (∥ c)", "relative_intensity": 7, "raman_active": false, "kinetic_energy": "Te 94%", "motion": "stretches Bi–Te"}, {"frequency_cm-1": 118, "symmetry": "A1g", "relative_intensity": null, "raman_active": true, "kinetic_energy": "Te 100%", "motion": "stretches Bi–Te"}, {"frequency_cm-1": 119, "symmetry": "A1g", "relative_intensity": null, "raman_active": true, "kinetic_energy": "Te 100%"}, {"frequency_cm-1": 125, "symmetry": "Eu (⊥ c)", "relative_intensity": 5, "raman_active": false, "kinetic_energy": "Mn 56%, Te 38%", "motion": "stretches Mn–Te"}, {"frequency_cm-1": 136, "symmetry": "A2u (∥ c)", "relative_intensity": 12, "raman_active": false, "kinetic_energy": "Te 52%, Bi 33%, Mn 15%", "motion": "stretches Bi–Te"}, {"frequency_cm-1": 146, "symmetry": "A2u (∥ c)", "relative_intensity": 0, "raman_active": false, "kinetic_energy": "Te 53%, Bi 45%", "motion": "stretches Bi–Te"}, {"frequency_cm-1": 147, "symmetry": "A1g", "relative_intensity": null, "raman_active": true, "kinetic_energy": "Te 53%, Bi 47%", "motion": "stretches Bi–Te"}, {"frequency_cm-1": 148, "symmetry": "A1g", "relative_intensity": null, "raman_active": true, "kinetic_energy": "Te 54%, Bi 46%", "motion": "stretches Bi–Te"}, {"frequency_cm-1": 149, "symmetry": "A2u (∥ c)", "relative_intensity": 0, "raman_active": false, "kinetic_energy": "Te 53%, Bi 47%", "motion": "stretches Bi–Te"}, {"frequency_cm-1": 149, "symmetry": "A1g", "relative_intensity": null, "raman_active": true, "kinetic_energy": "Te 53%, Bi 47%", "motion": "stretches Bi–Te"}, {"frequency_cm-1": 155, "symmetry": "A2u (∥ c)", "relative_intensity": 1, "raman_active": false, "kinetic_energy": "Mn 66%, Te 22%", "motion": "stretches Mn–Te"}]}, "ground_state": {"method": "r²SCAN+rVV10", "program": "dft", "energy_above_hull_meV_per_atom": 4, "magnetic_order": "ferromagnetic", "kind_of_order_is_decided_in_this_method": false}, "notes_on_the_results": {"notes": ["HSE06 gave no electronic permittivity. The response to a field didn't converge with the k-points of our usual mesh, and no finer one was run. So PBEsol stood in for HSE06, with a U of 3.9 eV on Mn. In our tests PBEsol+U's value was 8 to 34% above HSE06's in seven magnets, and 81% in one with a narrow gap, so it doesn't compare well with another crystal's in HSE06.", "The Born charges, as means over directions and each element's atoms, are 5.65 for Bi, 3.74 for Mn and −3.77 for Te. A line's dipole needn't follow from the mean Born charges, since their principal values run from 2.91 to 7.29 for Bi and from −5.74 to −0.85 for Te.", "The lowest vibration at Γ, at 13 cm⁻¹, is too near zero to tell whether the crystal would distort.", "Spin–orbit coupling more than halves the gap in r²SCAN+rVV10, so these values, which leave it out, may be far off.", "The remaining notes are on the crystal's structure and ground state.", "The magnetic order is undecided, since the lowest states are too close to rank with confidence."]}, "run_times": {"this_property": ["r²SCAN+rVV10 finite-difference Γ-point phonons with their ground state (17 atoms, 100 k-points, spin-polarised): 13 min on 16 vCPUs (Intel Xeon).", "r²SCAN+rVV10 single point with Berry-phase polarisation (17 atoms, 9×9×9 k-mesh, spin-polarised): 2.2 min on 16 vCPUs (Intel Xeon).", "r²SCAN+rVV10 single point with Berry-phase polarisation, 17 runs (17 atoms, 9×9×9 k-mesh, spin-polarised): 2.1 to 8.3 min each on 32 vCPUs, summing to 64 min.", "HSE06 single point (17 atoms, 25 k-points, spin-polarised): 93 s on 16 vCPUs (Intel Xeon).", "HSE06 DFPT permittivity and Born charges with their ground state (17 atoms, 25 k-points, spin-polarised): 88 min on 32 vCPUs (Intel Xeon).", "PBEsol+U single point, 5 runs (17 atoms, spin-polarised): from 9 s (25 k-points, light settings) to 74 s (100 k-points) on 4 vCPUs, summing to 2.5 min.", "PBEsol+U search for the lowest filling of the orbitals, 2 runs (17 atoms, 16 k-points, spin-polarised, light settings): 61 s to 2.0 min each on 4 vCPUs.", "PBEsol+U single point with band energies, 2 runs (17 atoms, 100 k-points, spin-polarised): 25 s (bands at 3 k-points) and 26 s (bands at 35 k-points) on 16 vCPUs.", "PBEsol+U DFPT permittivity and Born charges with their ground state (17 atoms, 100 k-points, further k-points of its own for the field's response, spin-polarised): 11 min on 16 vCPUs (Intel Xeon).", "Together these used 89 vCPU-hours."]}}